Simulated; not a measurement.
{"formula": "Cu2ZnSnSe4", "space_group": "I-42m", "property": "band gap", "method": {"name": "HSE06, without phonons or spin–orbit coupling, but for the values that name the coupling", "program": "dft", "known_error": "In our tests on 80 compounds of Cu or Ag, HSE06 missed the measured gap by 0.35 eV on average, and was usually too narrow."}, "notes": ["The change that spin–orbit coupling makes to the gap is from HSE06 made self-consistent with it.", "The remaining notes are on the crystal's structure and ground state.", "r²SCAN puts Cu's and Ag's filled d levels too high, so such a compound's gap is typically 0.6 to 1.1 eV too narrow, and can close."], "structure": {"cell": {"a": 5.689, "c": 11.422}, "sites": [["Cu", "4d", 0, 0.5, 0.25], ["Zn", "2a", 0, 0, 0], ["Sn", "2b", 0, 0, 0.5], ["Se", "8i", 0.2411, 0.2411, 0.1342]], "relaxed_in": "r²SCAN", "starting_structure": "a calculated one from the Materials Project"}, "values": {"band_gap_eV": 0.61, "gap_type": "direct", "valence_top_at": "Γ", "conduction_bottom_at": "Γ", "least_direct_gap_eV": 0.61, "band_gap_with_spin_orbit_eV": 0.53, "least_direct_gap_with_spin_orbit_eV": 0.53}, "measured": ["Measured on Cu2ZnSnSe4 (I-4): band gap 1.05 eV (single crystal, electrolyte electroreflectance).", "Measured on Cu2ZnSnSe4 (tetragonal (kesterite or stannite), I-4): band gap 0.95 eV (300 K, spectroscopic ellipsometry).", "Measured on Cu2ZnSnSe4 (tetragonal, I-4): band gap 1.0 eV.", "Measured on Cu2ZnSnSe4 (I-4): band gap 1.0 eV.", "Measured on Cu2ZnSnSe4 (tetragonal (kesterite or stannite), I-4): band gap 0.93 eV (300 K, spectroscopic ellipsometry)."], "ground_state": {"method": "r²SCAN", "program": "dft", "energy_above_hull_meV_per_atom": 9, "band_gap_eV": 0.0, "band_gap_with_spin_orbit_eV": 0.0, "magnetic_order": "none"}, "notes_on_the_results": {"notes": ["The structure was relaxed as a metal's, since r²SCAN leaves it no gap."]}, "run_times": {"this_property": ["HSE06 single point with band energies, 2 runs (8 atoms, 75 k-points): 61 s (bands at 2 k-points) and 89 s (bands at 3 k-points) on 16 vCPUs (AMD EPYC).", "HSE06 single point (8 atoms, 75 k-points): 20 s on 16 vCPUs (AMD EPYC).", "HSE06+SOC single point (8 atoms, 75 k-points): 4.8 min on 16 vCPUs (Intel Xeon).", "HSE06+SOC single point with band energies (8 atoms, 75 k-points, bands at 3 k-points): 2.6 min on 32 vCPUs (AMD EPYC).", "Together these used 3.4 vCPU-hours."]}}